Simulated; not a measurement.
{"formula": "Cs3KIn2Br6", "space_group": "C2/m", "property": "refractive index and optical absorption", "method": {"name": "r²SCAN+rVV10 by independent particles, moved to HSE06's gap, without excitons, local fields, phonons or spin–orbit coupling", "program": "dft", "known_error": "In our tests on 54 crystals with direct gaps over 1.2 eV, it missed the refractive index measured below the gap by 3% on average, while Abbe numbers were about a quarter too high, and absorption near the edge was often only half the measured."}, "notes": ["The onsets share the error of HSE06's gap. In our tests on 31 oxides and halides of Zn, Cd, Ga, In, Ge, Sn or Sb, HSE06's gap was nearly always narrower than the measured one, by 0.55 eV on average.", "Coordinates of k are in the reciprocal axes of the conventional cell.", "The remaining notes are on the crystal's structure and ground state.", "The gap of a halide in r²SCAN+rVV10 is typically 25 to 35% too narrow, by our tests."], "caution": "The crystal's structure or ground state is in some doubt; see the notes after the results.", "values": {"refractive_index_at_long_wavelengths": 1.86, "electronic_permittivity": 3.48, "refractive_index_at_589_nm": 1.93, "refractive_index_at_589_nm_by_polarisation": {"at 15° from c": 1.91, "at 11° from a": 1.93, "along b": 1.96}, "birefringence_at_long_wavelengths": 0.04, "birefringence_at_589_nm": 0.046, "abbe_number": 17, "onset_of_direct_absorption_at_1_per_μm_eV": 4.04, "onset_above_band_gap_eV": 0.34, "onset_of_direct_absorption_at_10_per_μm_eV": 4.17, "direct_absorption_at_589_nm_per_μm": 0, "efficiency_of_an_ideal_solar_cell_0.5_μm_thick_by_direct_absorption_percent": 0.0}, "structure": {"cell": {"a": 20.275, "b": 5.061, "c": 9.23, "beta": 94.37}, "sites": [["Cs", "2a", 0, 0, 0], ["Cs", "4i", 0.313, 0, 0.7485], ["K", "2c", 0, 0, 0.5], ["In", "4i", 0.3398, 0, 0.2548], ["Br", "4i", 0.1568, 0, 0.5116], ["Br", "4i", 0.1681, 0, -0.0283], ["Br", "4i", 0.4869, 0, 0.2687]], "relaxed_in": "r²SCAN+rVV10", "starting_structure": "a calculated one from the Alexandria database"}, "ground_state": {"method": "r²SCAN+rVV10", "program": "dft", "energy_above_hull_meV_per_atom": 56, "magnetic_order": "none"}, "notes_on_the_results": {"notes": ["Every transition is moved up by 0.50 eV, which makes the least direct gap 4.01 eV, as in HSE06. The band gap in HSE06 is 3.70 eV, and without phonons nothing is absorbed between the two.", "The transition across r²SCAN+rVV10's least direct gap, at the zone-boundary point k = (1, 0, −0.5), is forbidden or nearly so: its Kane energy 2|p|²/m is under 0.01 eV. The first transition at that point whose mean Kane energy is 1 eV or more lies 0.13 eV higher.", "Some polarisation reaches 1 per μm at 4.02 eV, and at 4.10 eV all of them do, a spread of 0.08 eV. The first polarisation lies along c and the last along a, 87° apart.", "Up to 11 eV, the mean ε₂, smoothed by 0.1 eV, has 5 peaks, of which the lowest in energy and the most prominent are 3.0 at 4.5 eV, 3.6 at 4.9 eV, 4.7 at 5.5 eV and 3.1 at 9.8 eV.", "The remaining notes are on the crystal's structure and ground state.", "The crystal's relaxation moved far from the starting structure."]}, "run_times": {"this_property": ["HSE06 single point with band energies (12 atoms, 10 k-points, bands at 6 k-points): 22 s on 16 vCPUs (Intel Xeon).", "r²SCAN+rVV10 single point with independent-particle optics (12 atoms, 36 k-points, 131 bands, k·p interpolation between the k-points): 71 s on 4 vCPUs (Intel Xeon).", "r²SCAN+rVV10 single point with independent-particle optics (12 atoms, 36 k-points, 1 k-point for the optics, 37 empty bands): 50 s on 4 vCPUs (Intel Xeon).", "Together these used 14 vCPU-minutes."]}}